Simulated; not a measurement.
{"material": "amorphous Al₄₃Zr₂₉Hf₂₈ oxide", "family": "amorphous high-κ oxides", "design": {"base": "Al", "second": "Hf", "second_percent": 28, "third": "Zr", "third_percent": 29, "fourth": null, "fourth_percent": 0, "nitrogen": 0}, "nominal_atomic_percent": {"Al": 15.44, "Hf": 10.05, "O": 64.09, "Zr": 10.41}, "method": "The learned potential PET-MAD-S 1.6 cooled 6 melts of about 101 atoms (starting temperature 4000 to 4500 K) at 89 to 99 K/ps, with its pressure corrected to DFT's, to 45% of their starting temperature, and then to 300 K in a few ps. r²SCAN+rVV10 then relaxed each glass's atoms and volume at 0 K. Springs kept the hot anions from pairing. So fast a quench leaves more disorder than a real glass has, and the composition may really crystallise or unmix. VASP then calculated the cells in r²SCAN+rVV10 at one k-point, without spin. A cell counts as relaxed if no force is over 0.15 eV/Å. A learned potential proposes how the ions follow a strain or a field, and directions in which it slides are pinned. That can leave one cell's modulus a fifth too high. The moduli are Voigt's averages, an upper bound. Neighbours are counted within 1.32 times the cation's usual distance to its three nearest anions, and their means are over the cations. The mean bond length averages each kind of bond's median. The formation energy is from the elements' crystals and molecules, whose runs had their own cutoff and k-meshes, with no correction. The electrons' responses are plain r²SCAN's. The spectrum is of independent electrons on a finer mesh, with the empty bands raised by HSE06's shift. Tauc's line is fitted where α is 30,000 to 200,000 per cm, and no gap is given where it ends well below the cells' lowest transitions. The index is at 633 nm, from ε∞ in a finite field, with that spectrum's dispersion.", "check_against_measurements": {"summary": "Against measurements on dense films and bulk glasses of oxides and oxynitrides, this method's mean error, and its root-mean-square error in a change, were: density 1% low and 5% (45 cases); Young's modulus 18% low and 21% (29 cases); index 1% high and 3% (34 cases); dielectric constant κ 3% low and 37% (76 cases); Tauc gap 13% low and 23% (31 cases, and 1 with no value). Over amorphous materials of all sorts, they were 1% high and 2% for 50 bond lengths, and 1% high and 13% for 53 coordination numbers. No formation energy or thermal conductivity was compared.", "properties": {"density": {"bar": "met", "least_change_taken_as_resolved": "12%"}, "Young's modulus": {"bar": "missed, with an error in a change of 21% (23% among films), against a bar of 11% and 64% for predicting no change", "least_change_taken_as_resolved": "26%"}, "refractive index": {"bar": "missed, with an error in a change of 4.1% among films, against a bar of 3.5% and 19% for predicting no change", "least_change_taken_as_resolved": "7%"}, "dielectric constant κ": {"bar": "missed, with an error in a change of 37% (45% among films), against a bar of 15% and 90% for predicting no change", "least_change_taken_as_resolved": "57%"}, "Tauc gap": {"bar": "missed, with an error in a change of 23%, against a bar of 9% and 39% for predicting no change", "least_change_taken_as_resolved": "26%"}, "mean bond length": {"bar": "missed, with an error in a change of 2.7% among films, against a bar of 2% and 22% for predicting no change", "least_change_taken_as_resolved": "4%"}, "mean coordination number": {"bar": "missed, with an error in a change of 13% (15% among films), against a bar of 10% and 69% for predicting no change", "least_change_taken_as_resolved": "17%"}}}, "density_g_per_cm3": {"mean": 5.855, "standard_error": 0.068, "cells": 6}, "youngs_modulus_gpa": {"mean": 148.579, "standard_error": 6.142, "cells": 6}, "refractive_index": {"mean": 1.954, "standard_error": 0.003, "cells": 4}, "static_dielectric_constant": {"mean": 14.385, "standard_error": 0.209, "cells": 4}, "tauc_gap_ev": {"mean": 5.467, "standard_error": 0.039, "cells": 4}, "mean_coordination": {"mean": 5.638, "standard_error": 0.07, "cells": 6}, "mean_bond_length_angstrom": {"mean": 2.009, "standard_error": 0.004, "cells": 6}, "formation_energy_ev_per_atom": {"mean": -3.493, "standard_error": 0.007, "cells": 6}, "reuss_lower_bound_on_youngs_modulus_gpa": 134.571, "neighbours": {"Al": {"O": {"number": 4.691, "median_distance_angstrom": 1.812}}, "Hf": {"O": {"number": 6.279, "median_distance_angstrom": 2.104}}, "O": {"Al": {"number": 1.134, "median_distance_angstrom": 1.812}, "Hf": {"number": 0.985, "median_distance_angstrom": 2.104}, "Zr": {"number": 1.041, "median_distance_angstrom": 2.134}}, "Zr": {"O": {"number": 6.429, "median_distance_angstrom": 2.134}}}, "spectrum": {"note": "Near and below the gap it includes the defect states that so fast a quench leaves.", "photon_energy_ev": [4.5, 5.0, 5.5, 6.0, 6.5, 7.0, 7.5, 8.0, 8.5], "epsilon_2": [0.0, 0.001, 0.037, 0.342, 1.109, 2.293, 3.401, 4.018, 4.227]}, "notes_on_the_results": {"remarks": ["HSE06's highest filled and lowest empty levels at Γ, which may be a defect's, lie 5.02, 5.41, 5.25, 5.67 eV apart in the cells. It puts the six levels on each side of the gap 1.16 eV further apart, on average, than r²SCAN does.", "Tauc's line is fitted to the cells' mean r²SCAN spectrum of independent electrons, raised by that much, where α is 30,000 to 200,000 cm⁻¹. α first reaches 10,000 cm⁻¹ at 5.70 eV and 100,000 cm⁻¹ at 6.35 eV.", "The cells' own indices are 1.948, 1.953, 1.952, 1.963, and those cells' mean density is 5.773 g/cm³."]}, "run_times": ["melt and quench on the learned potential PET-MAD-S 1.6 (with VASP's single points, to correct its pressure), 6 runs (98 to 103 atoms): 6,760 to 7,370 s each on 4 vCPUs (AMD EPYC).", "r²SCAN+rVV10 relaxation in VASP, 6 runs (98 to 103 atoms): 265 to 993 s each on 16 vCPUs (AMD EPYC, Intel Xeon).", "r²SCAN response to a field in VASP, 4 runs (98 to 103 atoms): 1,539 to 1,881 s each on 16 vCPUs (AMD EPYC).", "r²SCAN+rVV10 force constants in VASP, 4 runs (98 to 103 atoms): 741 to 1,002 s each on 16 vCPUs (AMD EPYC).", "r²SCAN+rVV10 elastic constants in VASP, 6 runs (98 to 103 atoms): 986 to 1,410 s each on 16 vCPUs (AMD EPYC).", "HSE06 levels in VASP, 4 runs (98 to 103 atoms): 211 to 285 s each on 16 vCPUs (AMD EPYC).", "r²SCAN optical spectrum in VASP, 4 runs (98 to 103 atoms): 748 to 1,003 s each on 16 vCPUs (AMD EPYC)."]}